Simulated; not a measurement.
{"formula": "SrLaAg2", "space_group": "Amm2", "property": "Bader charges", "method": {"name": "r²SCAN, with Bader's analysis of the density", "program": "our DFT code", "known_error": "In our tests on over 100 crystals, our DFT code's and VASP's mean charges of an element differed by 0.01 e in the median, and by about 0.3 e at most, in perchlorates, where our DFT code's match a calculation with all the electrons."}, "notes": ["A Bader charge is not an oxidation state: in a salt it's usually smaller, and in an alloy it also counts how the atoms share the space.", "Our own script averages the atoms' charges, and gives any maximum of the density on a bond between two like atoms of a non-metal or metalloid to those atoms.", "Electrons between the atoms, as in an electride, count as an atom's unless the density has a maximum there."], "caution": "The crystal's structure or ground state is in some doubt; see the notes after the results.", "values": {"mean_charges_e": {"Sr": 1.29, "La": 1.28, "Ag": -1.29}, "mean_basin_volumes_Å3": {"Sr": 21.6, "La": 28.5, "Ag": 34.7}}, "structure": {"cell": {"a": 4.95, "b": 4.166, "c": 11.589}, "sites": [["Sr", "2a", 0, 0, 0], ["La", "2b", 0.5, 0, 0.2757], ["Ag", "2a", 0, 0, 0.7176], ["Ag", "2b", 0.5, 0, 0.5677]], "relaxed_in": "r²SCAN", "starting_structure": "a calculated one from the Alexandria database"}, "ground_state": {"method": "r²SCAN", "program": "our DFT code", "energy_above_hull_meV_per_atom": 33, "magnetic_order": "none"}, "notes_on_the_results": {"notes": ["The remaining notes are on the crystal's structure and ground state.", "Another structure of this formula, one from Alexandria in space group P4/mmm, lies 12 meV per atom below the crystal."]}, "run_times": {"this_property": ["Our DFT code, r²SCAN single point with Bader charges (4 atoms, 1,920 k-points): 97 s on 4 vCPUs (Intel Xeon)."]}}